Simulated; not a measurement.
{"formula": "MnSn2SbTe5", "space_group": "Cmc2_1", "property": "altermagnetism and spin splitting", "method": {"name": "r²SCAN+rVV10", "program": "dft", "known_error": "Its classing of a given order agreed with a second analysis for all 137 antiferromagnets in our tests, so it is as sure as the calculated order and structure."}, "notes": ["The values leave out spin–orbit coupling.", "The remaining notes are on the crystal's structure and ground state.", "r²SCAN+rVV10 can choose the wrong magnetic order, or give one to a crystal that really has none."], "caution": "The crystal's structure or ground state is in some doubt; see the notes after the results.", "structure": {"cell": {"a": 4.241, "b": 19.151, "c": 13.777}, "sites": [["Mn", "4a", 0, 0.0342, 0], ["Sn", "4a", 0, 0.3715, 0.0975], ["Sn", "4a", 0, 0.3886, 0.752], ["Sb", "4a", 0, 0.2835, 0.435], ["Te", "4a", 0, 0.0312, 0.6711], ["Te", "4a", 0, 0.0976, 0.424], ["Te", "4a", 0, 0.1569, 0.096], ["Te", "4a", 0, 0.2344, 0.7872], ["Te", "4a", 0, 0.4272, 0.3895]], "relaxed_in": "r²SCAN+rVV10", "starting_structure": "a calculated one from the Alexandria database"}, "values": {"is_altermagnet": false, "largest_spin_moment_within_a_sphere_μB": 3.88, "best_other_order_less_best_altermagnet_meV_per_magnetic_atom": -38}, "ground_state": {"method": "r²SCAN+rVV10", "program": "dft", "energy_above_hull_meV_per_atom": 77, "magnetic_order": "antiferromagnetic"}, "notes_on_the_results": {"notes": ["In the calculated order, spins are opposed in all of the Mn–Mn pairs at 4.24 Å. The real crystal's pattern can be another.", "It isn't an altermagnet, since a translation takes one spin's atoms to the other's, which makes the two spins' bands the same at every k-point. Of the orders that were searched, the best altermagnet lies 38 meV per Mn higher. That compares the best order of each sort on the structure and k-points of the search's rougher runs, and so leaves out what each gains by relaxing.", "The remaining notes are on the crystal's structure and ground state.", "Calculated moments can open a gap as narrow as this crystal's in one that is really a metal, as r²SCAN's do in TaSe₂, though a real gap may also be wider."]}}